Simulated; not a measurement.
{"formula": "Rb3KHg2F9", "space_group": "P-3m1", "property": "plasma frequency and Fermi velocity", "method": {"name": "r²SCAN", "program": "The DFT code and BoltzTraP2 26.3.1", "known_error": "In our tests on 28 metals, its plasma frequencies missed the measured ones by 13% in the median and were mostly too high, most of all in the magnets Fe and FeSn, at 1.7 and 2.6 times the measured."}, "notes": ["BoltzTraP2 interpolated the bands from 231 irreducible k-points. The sums over the Fermi surface are at 300 K, without spin–orbit coupling. The plasma frequency is Drude's, unscreened. All electrons are taken to have one mean free path λ, which isn't calculated. Correlations that make electrons heavier are left out.", "These are the figures of the magnetic order that is given, and can change much with that order.", "The remaining notes are on the crystal's structure and ground state.", "Without a U, r²SCAN can turn an insulating oxide or halide with moments into a metal.", "r²SCAN can give a metal moments that are too large, or that the real one lacks, and can choose the wrong order."], "caution": "The crystal's structure or ground state is in some doubt; see the notes after the results.", "structure": {"cell": {"a": 6.462, "c": 7.982}, "sites": [["Rb", "1a", 0, 0, 0], ["Rb", "2d", "1/3", "2/3", 0.3425], ["K", "1b", 0, 0, 0.5], ["Hg", "2d", "1/3", "2/3", 0.8433], ["F", "3e", 0.5, 0, 0], ["F", "6i", 0.1729, 0.8271, 0.6897]], "relaxed_in": "r²SCAN", "starting_structure": "a calculated one from the Alexandria database"}, "values": {"plasma_frequency_eV": 0.59, "rms_fermi_velocity_1e5_m_per_s": 1.15, "resistivity_times_mean_free_path_1e-16_ohm_m2": 190, "lowest_plasma_frequency_eV": 0.36, "highest_plasma_frequency_eV": 0.67, "resistivity_times_mean_free_path_along_best_axis_1e-16_ohm_m2": 157, "resistivity_times_mean_free_path_along_worst_axis_1e-16_ohm_m2": 332, "spin_polarisation_of_current_percent": -100}, "ground_state": {"method": "r²SCAN", "program": "dft", "energy_above_hull_meV_per_atom": 14, "magnetic_order": "ferromagnetic", "kind_of_order_is_decided_in_this_method": false}, "notes_on_the_results": {"notes": ["The plasma frequency is 0.67 eV in the ab plane and 0.36 along c, with a root mean square of 0.59.", "The resistivity times λ is 157 × 10⁻¹⁶ Ω m² in the ab plane and 332 along c, with a harmonic mean of 190.", "The mean plasma frequency is 0.00 eV for the majority spin and 0.59 eV for the minority spin, which add in squares. In these sums the two spins have 0.00 and 0.19 states per eV and atom. With one relaxation time, the current's spin polarisation is 100%, in favour of the minority spin.", "The remaining notes are on the crystal's structure and ground state.", "The magnetic order is undecided, since the lowest states are too close to rank with confidence.", "The Hg ions lie on a symmetry axis and, by a rough count from the net moment, may have their d level partly filled, and no run started from a Jahn–Teller distortion that alternates from ion to ion. So r²SCAN could have missed a gap that needs such a distortion, or an order of the orbitals or charges.", "The ground state's Fermi level lies about 0.2 eV below a gap of about 2.7 eV, with 1 hole between them for every 15 atoms."]}, "run_times": {"this_property": ["r²SCAN single point with band energies, 5 runs (15 atoms, 486 k-points, spin-polarised): from 16 s (bands at 102 k-points) to 73 s (bands at 320 k-points) on 16 vCPUs, summing to 3.3 min.", "BoltzTraP2, band interpolation and Boltzmann transport, 3 runs (15 atoms, 4 bands): from 2 s (38 irreducible k-points) to 2 s (231 irreducible k-points) on 4 vCPUs (AMD EPYC), summing to 6 s.", "Together these used 53 vCPU-minutes."]}}